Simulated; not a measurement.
{"formula": "BaSrTaN3", "space_group": "C2/c", "property": "relaxed structure and formation energy", "method": {"name": "r²SCAN", "program": "dft", "known_error": "On compounds other than oxides and halides in our tests, it missed measured formation enthalpies by 0.06 eV per atom and volumes by 1.6% on average. Its competing phases and elements may have used any of our builds. Put on one zero, their energies agreed within 0.13 meV per atom in nine of ten, but about one magnetic run in fifty ended in another state."}, "notes": ["A learned potential took the relaxation's first steps, and DFT finished it. No distortion of lower symmetry was looked for, except any that an order of spins or orbitals brings, so the crystal may be unstable against one.", "The values with spin–orbit coupling rest on a further run, with no atom moved. All the others leave it out.", "The hull is built from a list of measured and predicted phases of these elements, in the same method. Most of those were relaxed by a learned potential and then loosely by DFT, which in a few left the potential's cell as it was.", "In our tests the cohesive energies of 22 transition metals missed by 0.4 eV per atom on average, and a compound carries its elements' errors in proportion.", "A label such as N1 counts that element's sites, in the structure's order.", "The formation energy is relative to bcc Ba, fcc Sr (ferromagnetic in r²SCAN, unlike the real metal; the moments lower that metal by about 8 meV per Sr atom), bcc Ta and N₂ molecules.", "Our list of phases has no other structure of this formula, so none was compared.", "The gap in r²SCAN is typically 20 to 30% too narrow, by our tests."], "caution": "Some of these results are doubtful; see the notes after them.", "structure": {"cell": {"a": 6.156, "b": 12.045, "c": 5.786, "beta": 101.03}, "sites": [["Ba", "4e", 0, 0.2472, 0.25], ["Sr", "4e", 0, 0.5787, 0.25], ["Ta", "4e", 0, 0.9491, 0.25], ["N", "4e", 0, 0.7885, 0.25], ["N", "8f", 0.2099, 0.0374, 0.4932]], "relaxed_in": "r²SCAN", "before_relaxation": {"source": "a calculated one from the Alexandria database", "space_group": "C2/c", "cell": {"a": 6.202, "b": 12.132, "c": 5.834, "beta": 100.56}, "sites": [["Ba", "4e", 0, 0.2455, 0.25], ["Sr", "4e", 0, 0.5776, 0.25], ["Ta", "4e", 0, 0.9488, 0.25], ["N", "4e", 0, 0.7879, 0.25], ["N", "8f", 0.2101, 0.0364, 0.4929]]}}, "values": {"formation_energy_eV_per_atom": -1.282, "energy_above_hull_meV_per_atom": 56, "cohesive_energy_eV_per_atom": 5.64, "band_gap_eV": 1.64, "gap_is_direct": true, "least_direct_gap_eV": 1.64, "density_g_per_cm3": 7.07, "volume_Å3_per_atom": 17.55, "magnetic_order": "none", "formation_energy_with_spin_orbit_eV_per_atom": -1.281, "band_gap_with_spin_orbit_eV": 1.64, "least_direct_gap_with_spin_orbit_eV": 1.64, "dimensions_of_bonding": 3, "is_polar": false, "nearest_neighbours_Å": {"Ta–N": 1.93, "Sr–N": 2.52, "Ba–N": 2.92}, "neighbours": {"Ba": "8 N at 2.92 to 3.33 Å [distorted BaN₈ cube]", "Sr": "5 N (2 at 2.52 and 3 at 2.53 Å) [distorted SrN₅ trigonal bipyramid]", "Ta": "5 N (1 at 1.93, 2 at 2.02 and 2 at 2.15 Å) and 2 Ta at 3.14 Å [TaN₅ trigonal bipyramid]", "N1": "1 Ta at 1.93 Å, 1 Sr at 2.53 Å and 4 Ba (2 at 2.92 and 2 at 3.12 Å)", "N2": "2 Ta at 2.02 and 2.15 Å (98° apart), 2 Sr at 2.52 and 2.53 Å and 2 Ba at 3.06 and 3.33 Å"}, "shortest_distances_of_other_pairs_Å": {"Sr–Ta": 3.45, "Sr–Sr": 3.46, "Ba–Sr": 3.57, "Ba–Ta": 3.59, "Ba–Ba": 3.8}, "lowest_mixture_of_other_formulas": [{"formula": "Ba2TaN3", "space_group": "C2/c", "share_of_atoms": 0.5, "formation_energy_eV_per_atom": -1.321, "structure_is_from": "the Materials Project"}, {"formula": "Sr2TaN3", "space_group": "C2/c", "share_of_atoms": 0.5, "formation_energy_eV_per_atom": -1.357, "structure_is_from": "the Materials Project"}], "energy_above_that_mixture_meV_per_atom": 56}, "notes_on_the_results": {"notes": ["In a separate calculation of its elastic constants at 0 K, a strain lowered the structure's energy, so it came out mechanically unstable. These values are for it undistorted.", "Through its 8 N, Ba shares faces with 2 Ba, edges with 2 Ba, 5 Sr and 5 Ta, and corners with 4 Ba, 2 Sr and 2 Ta. Through its 5 N, Sr shares edges with 5 Ba, 2 Sr and 2 Ta, and corners with 2 Ba and 5 Ta. Through its 5 N, Ta shares edges with 5 Ba, 2 Sr and 2 Ta, and corners with 2 Ba and 5 Sr.", "No moments survive from a start with parallel spins.", "The band gap is direct, at the zone-boundary point k = (0, 1, 0). Here k is in the reciprocal axes of the conventional cell."]}, "run_times": {"relaxation_and_ground_state": ["The learned potential PET-MAD, first guess at the structure, which DFT may not use (12 atoms): 14 s on 4 vCPUs (AMD EPYC).", "r²SCAN single point, 3 runs (12 atoms): from 7 s (32 k-points) to 19 s (192 k-points) on 4 vCPUs (AMD EPYC), summing to 37 s.", "r²SCAN relaxation (12 atoms, 45 k-points, 7 steps): 17 s on 4 vCPUs (AMD EPYC).", "r²SCAN single point with band energies (12 atoms, 45 k-points, bands at 112 k-points): 10 s on 16 vCPUs (AMD EPYC).", "r²SCAN single point with band energies, 2 runs (12 atoms, 45 k-points): 9 s (bands at 9 k-points) and 11 s (bands at 16 k-points) on 4 vCPUs (AMD EPYC).", "r²SCAN+SOC single point with band energies (12 atoms, 32 k-points, bands at 11 k-points): 11 s on 16 vCPUs (AMD EPYC).", "Together these used 11 vCPU-minutes."]}}